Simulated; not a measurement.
{"formula": "Tl2CaIrO6", "space_group": "P2_1/c", "property": "electric field gradients and quadrupole couplings", "method": {"name": "r²SCAN", "program": "dft", "known_error": "These runs use the DFT code's usual PAW data, as the ground state did."}, "notes": ["The gradients are for atoms at rest. Vzz is the tensor's principal value of largest size. A coupling is the size of eQVzz/h, for the isotope's tabulated quadrupole moment Q (Stone, IAEA, INDC(NDS)-0833, 2021). A site's number counts its element's sites in the structure's order.", "Spin–orbit coupling is left out, which can move the gradients at and beside Tl and Ir. In our tests it moved some heavy elements' by next to nothing, and Bi's in Bi₂Se₃ by over half.", "We haven't compared a gradient at Tl with measurement, so the known error doesn't cover it.", "The gradients are those of the magnetic state, whose order, uneven filling of the orbitals or slight distortion can give a site a gradient or an asymmetry that the structure's symmetry forbids. Where it makes a site's atoms differ, the largest is given. An NQR line leaves out the hyperfine field of that order, which would split it.", "The gradient at Ir depends on how its open d shell is filled, which spin–orbit coupling, left out here, can change. In our tests on four salts of Fe with nearly degenerate d orbitals, the splittings were mostly 1.6 to 3 times too large.", "The remaining notes are on the crystal's structure and ground state.", "Without a U, r²SCAN can turn an insulating oxide or halide with moments into a metal.", "The magnetic orders were compared without spin–orbit coupling, which is strong on Ir, and can change which is lowest.", "r²SCAN can give a metal moments that are too large, or that the real one lacks, and can choose the wrong order."], "caution": "Some of these results are doubtful; see the notes after them.", "values": {"sites": {"Tl": {"Vzz_1e21_V_per_m2": -15.4, "asymmetry": 0.79}, "Ca": {"Vzz_1e21_V_per_m2": -3.08, "asymmetry": 0.85, "isotope": "43Ca", "quadrupole_coupling_size_MHz": 3.04, "highest_NQR_line_MHz": 0.6}, "Ir": {"Vzz_1e21_V_per_m2": -21.1, "asymmetry": 0.3, "Vzz_axis": "towards a neighbouring O", "isotope": "191Ir", "quadrupole_coupling_size_MHz": 416, "highest_NQR_line_MHz": 211}, "O1": {"Vzz_1e21_V_per_m2": 5.25, "asymmetry": 0.61, "isotope": "17O", "quadrupole_coupling_size_MHz": 3.25, "highest_NQR_line_MHz": 0.917}, "O2": {"Vzz_1e21_V_per_m2": 5.59, "asymmetry": 0.86, "isotope": "17O", "quadrupole_coupling_size_MHz": 3.46, "highest_NQR_line_MHz": 0.936}, "O3": {"Vzz_1e21_V_per_m2": -6.99, "asymmetry": 0.29, "isotope": "17O", "quadrupole_coupling_size_MHz": 4.33, "highest_NQR_line_MHz": 1.28}}}, "structure": {"cell": {"a": 5.641, "b": 5.746, "c": 9.822, "beta": 124.25}, "sites": [["Tl", "4e", 0.2202, 0.0457, 0.7395], ["Ca", "2a", 0, 0, 0], ["Ir", "2d", 0.5, 0, 0.5], ["O", "4e", 0.1642, 0.1861, 0.4416], ["O", "4e", 0.2467, 0.7304, 0.4215], ["O", "4e", 0.4024, 0.0667, 0.2781]], "relaxed_in": "r²SCAN", "starting_structure": "a calculated one from the Alexandria database"}, "ground_state": {"method": "r²SCAN", "program": "dft", "energy_above_hull_meV_per_atom": 32, "magnetic_order": "ferromagnetic"}, "notes_on_the_results": {"notes": ["By Löwdin's projections in the DFT code, Ir's d orbitals hold 6.79 electrons, and dxy + dx²−y² − (dxz + dyz)/2 − dz² is −0.29, with z along the axis of Vzz. These counts move charge from anions to cations, so they compare only between sites with like neighbours, and to about 0.03 electron. A positive imbalance makes Vzz more positive, but uneven p orbitals, which aren't counted, often outweigh it.", "The gradient at Ir is less sure than the known error says.", "At Tl, Ca, O1, O2 and O3, a coarser mesh of k-points may change the gradient by up to a quarter, or by 0.04 × 10²¹ V/m² where it is small.", "Where the asymmetry is near 1, Vzz's sign and axis say little."]}, "run_times": {"this_property": ["r²SCAN single point with electric field gradients (20 atoms, 756 k-points, spin-polarised): 80 s on 16 vCPUs (Intel Xeon).", "r²SCAN single point with electric field gradients on a coarser k-mesh as a check (20 atoms, 350 k-points, spin-polarised): 42 s on 16 vCPUs (Intel Xeon).", "r²SCAN single point (20 atoms, 480 k-points, spin-polarised): 2.1 min on 16 vCPUs (Intel Xeon).", "Together these used 66 vCPU-minutes."]}}